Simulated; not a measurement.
{"formula": "Rh5Ge2Si", "space_group": "Pbam", "property": "electric field gradients and quadrupole couplings", "method": {"name": "r²SCAN", "program": "dft", "known_error": "In our tests on 74 crystals, 83 quadrupole couplings of various elements lay typically 10% from the measured ones, and within 25% four times in five, though small ones can be far off."}, "notes": ["The gradients are for atoms at rest. Vzz is the tensor's principal value of largest size. A coupling is the size of eQVzz/h, for the isotope's tabulated quadrupole moment Q (Stone, IAEA, INDC(NDS)-0833, 2021). A site's number counts its element's sites in the structure's order."], "caution": "Some of these results are doubtful; see the notes after them.", "structure": {"cell": {"a": 5.452, "b": 10.336, "c": 3.92}, "sites": [["Rh", "2a", 0, 0, 0], ["Rh", "4g", 0.1527, 0.2877, 0], ["Rh", "4h", 0.1631, 0.6041, 0.5], ["Ge", "4h", 0.0952, 0.8454, 0.5], ["Si", "2c", 0, 0.5, 0]], "relaxed_in": "r²SCAN", "starting_structure": "a calculated one from the Alexandria database"}, "values": {"sites": {"Rh1": {"Vzz_1e21_V_per_m2": -4.99, "asymmetry": 0.13}, "Rh2": {"Vzz_1e21_V_per_m2": -4.84, "asymmetry": 0.07}, "Rh3": {"Vzz_1e21_V_per_m2": 5.58, "asymmetry": 0.92}, "Ge": {"Vzz_1e21_V_per_m2": 10.8, "asymmetry": 0.03, "Vzz_axis": "at 64° to its shortest bond (to Rh)", "isotope": "73Ge", "quadrupole_coupling_size_MHz": 51.0, "highest_NQR_line_MHz": 8.5}, "Si": {"Vzz_1e21_V_per_m2": 3.47, "asymmetry": 0.47}}}, "ground_state": {"method": "r²SCAN", "program": "dft", "energy_above_hull_meV_per_atom": 19, "magnetic_order": "none"}, "notes_on_the_results": {"notes": ["Among the atoms of Ge, Vzz lies along 2 different directions.", "By Löwdin's projections, Ge's p orbital along the axis of Vzz holds 0.82 electrons, and the two across it 0.94 each on average. These counts move charge from anions to cations, so they compare only between sites with like neighbours, and to about 0.03 electron. In our tests an imbalance of under 0.2 electron followed the gradient poorly.", "At Rh1, Rh2, Rh3 and Si, a coarser mesh of k-points may change the gradient by up to a quarter, or by 0.04 × 10²¹ V/m² where it is small.", "Where the asymmetry is near 1, Vzz's sign and axis say little."]}, "run_times": {"this_property": ["r²SCAN single point with electric field gradients, 2 runs (16 atoms): 12 s (420 k-points) and 26 s (768 k-points) on 16 vCPUs (AMD EPYC).", "r²SCAN single point (16 atoms, 420 k-points): 21 s on 16 vCPUs (AMD EPYC).", "Together these used 16 vCPU-minutes."]}}